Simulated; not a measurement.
{"formula": "Sr2MgCrN4", "space_group": "Pmmn", "property": "Seebeck coefficient against doping and temperature", "of": {"carriers": "holes"}, "method": {"name": "Boltzmann equation at a constant relaxation time, on HSE06's bands with spin–orbit coupling, as our own script fitted them to its levels and r²SCAN's", "program": "The DFT code and BoltzTraP2 26.3.1", "known_error": "In our only tests with gaps over 1 eV in r²SCAN, on three oxides and TiCoSb, whose gaps reach 2.2 eV, it fell short of all 14 measured coefficients, typically by a third."}, "notes": ["BoltzTraP2 interpolated the bands from 186 k-points that symmetry leaves distinct, and misses further points near the edges by about 3 meV.", "Each mass is that of one parabolic band with as many holes and the same conductivity or Seebeck coefficient.", "The values without an axis are for grains of all orientations side by side.", "While one sign of carrier conducts, the coefficient depends on how the relaxation time changes with energy, and not on its length. The second set of values has scattering in proportion to the density of states, which in doped crystals missed measurements by more, nearly always falling short, and sometimes had the wrong sign.", "Doping only moves the Fermi level in the static crystal's bands, which is crude at 10²¹ per cm³. Phonon drag and polarons are left out, and whether the crystal can be so doped or so heated isn't calculated.", "The remaining notes are on the crystal's structure and ground state.", "The gap in r²SCAN is typically 20 to 30% too narrow, by our tests."], "caution": "Some of these results are doubtful; see the notes after them.", "values": {"net_doping_per_cm3": [1e+18, 1e+19, 1e+20, 1e+21], "seebeck_coefficient_microvolt_per_K": {"300 K": [639, 442, 255, 99], "600 K": [748, 550, 354, 174], "900 K": [803, 604, 407, 216]}, "seebeck_coefficient_with_scattering_by_density_of_states_microvolt_per_K": {"300 K": [532, 336, 162, 55], "600 K": [662, 465, 273, 112], "900 K": [732, 533, 337, 158]}, "seebeck_coefficient_by_axis_microvolt_per_K": {"a": {"300 K": [664, 467, 278, 110], "600 K": [769, 571, 374, 189], "900 K": [820, 622, 424, 231]}, "b": {"300 K": [636, 439, 253, 100], "600 K": [745, 547, 351, 170], "900 K": [796, 598, 400, 209]}, "c": {"300 K": [619, 422, 236, 78], "600 K": [727, 529, 334, 159], "900 K": [788, 590, 392, 206]}}, "conductivity_over_relaxation_time_1e18_per_ohm_m_s": {"300 K": [0.015, 0.15, 1.4, 13], "600 K": [0.013, 0.13, 1.3, 12], "900 K": [0.012, 0.12, 1.1, 11]}, "conductivity_over_relaxation_time_by_axis_1e18_per_ohm_m_s": {"a": {"300 K": [0.011, 0.12, 1.2, 13], "600 K": [0.012, 0.12, 1.2, 12], "900 K": [0.012, 0.12, 1.2, 12]}, "b": {"300 K": [0.021, 0.21, 2.0, 18], "600 K": [0.018, 0.18, 1.8, 16], "900 K": [0.016, 0.16, 1.5, 15]}, "c": {"300 K": [0.012, 0.12, 1.1, 8.5], "600 K": [0.0088, 0.088, 0.86, 7.3], "900 K": [0.0072, 0.072, 0.71, 6.5]}}, "fermi_level_below_the_valence_band_top_eV": {"300 K": [-0.12, -0.06, 0.01, 0.11], "600 K": [-0.31, -0.19, -0.06, 0.08], "900 K": [-0.52, -0.34, -0.16, 0.04]}, "conductivity_mass_in_electron_masses": {"300 K": [1.9, 1.9, 1.9, 2.2], "600 K": [2.2, 2.2, 2.2, 2.4], "900 K": [2.4, 2.4, 2.5, 2.6]}, "seebeck_mass_in_electron_masses": {"300 K": [3.1, 3.1, 3.3, 3.5], "600 K": [3.6, 3.6, 3.6, 3.8], "900 K": [3.7, 3.7, 3.7, 3.7]}, "highest_power_factor_over_relaxation_time_1e10_W_per_m_K2_s": {"300 K": 14, "600 K": 36, "900 K": 51}, "doping_at_that_power_factor_per_cm3": {"300 K": 5e+20, "600 K": 1e+21, "900 K": 1e+21}, "seebeck_coefficient_at_that_power_factor_microvolt_per_K": {"300 K": 139, "600 K": 174, "900 K": 216}, "gap_of_these_bands_eV": 1.97}, "structure": {"origin_choice": 2, "cell": {"a": 5.724, "b": 6.939, "c": 6.045}, "sites": [["Sr", "4e", 0.25, 0.0023, 0.2391], ["Mg", "2a", 0.25, 0.25, 0.7896], ["Cr", "2b", 0.25, 0.75, 0.8058], ["N", "4e", 0.25, 0.5346, 0.6554], ["N", "4f", 0.5119, 0.25, 0.0185]], "relaxed_in": "r²SCAN", "starting_structure": "a calculated one from the Alexandria database"}, "ground_state": {"method": "r²SCAN", "program": "dft", "energy_above_hull_meV_per_atom": 49, "magnetic_order": "none"}, "notes_on_the_results": {"notes": ["The bands are r²SCAN's, corrected by a fit to HSE06's own levels at 50 k-points. Near the edges the fit misses a point that is left out of it by about 9 meV, on average.", "The bands have a gap of 1.97 eV, against a gap of 1.19 eV in r²SCAN with spin–orbit coupling.", "Within 0.3 eV of their top, the valence bands have maxima at the zone-boundary point k = (0, 0, 0.5) (one valley), at Γ (one valley, 0.04 eV lower), at the zone-boundary point k = (0, 0.5, 0.5) (one valley, shared by 2 bands, 0.20 eV lower) and at a point near k = (0, 0.32, 0.5) (2 valleys, 0.28 eV lower). Here k is in the reciprocal axes of the conventional cell. Valleys with a barrier of under 15 meV between them count as one.", "The highest power factor is sought among the dopings of 10¹⁷ to 10²¹ per cm³ that give the coefficient the carriers' own sign, and leave the Fermi level within 0.5 eV of the gap. At 600 and 900 K it is still rising at one of those limits."]}, "run_times": {"this_property": ["r²SCAN+SOC single point with band energies, 6 runs (16 atoms, 36 k-points): from 6 s (bands at 15 k-points) to 80 s (bands at 107 k-points) on 16 vCPUs, summing to 2.5 min.", "Gaussian-process model of a hybrid's correction to the bands, 4 runs: 1 s each on 4 vCPUs (Intel Xeon), summing to 4 s.", "HSE06+SOC single point with band energies, 4 runs (16 atoms, 3×3×3 k-mesh, light settings): from 42 s to 1.9 min (both of those: bands at 9 k-points) on 16 vCPUs, summing to 4.2 min.", "BoltzTraP2, band interpolation and Boltzmann transport (16 atoms, 10 bands, 186 irreducible k-points): 4 s on 4 vCPUs (Intel Xeon).", "BoltzTraP2, band interpolation and search for valleys (16 atoms, 10 bands, 186 irreducible k-points): 2 s on 4 vCPUs (Intel Xeon).", "Together these used 1.8 vCPU-hours."]}}